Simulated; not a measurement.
{"formula": "SrIn2(P2O7)2", "space_group": "C2/c", "property": "elastic stiffness", "method": {"name": "r²SCAN, from the stresses under strains of about 1% with the atoms relaxed, at 0 K", "program": "dft", "known_error": "In our tests of r²SCAN on semiconductors and insulators without moments, the bulk modulus was typically 6% from the measured one (167 crystals), and the shear modulus 4%, mostly too high (57)."}, "notes": ["The constants are the independent ones, in Voigt's notation, with x along a and y in the plane of a and b.", "The first three moduli are a polycrystal's, as Hill's means of Reuss's and Voigt's bounds, and they give the sound speeds and the Debye temperature. The hydrostatic bulk modulus is a single crystal's, in the limit of zero pressure. The minimum conductivity is Cahill's estimate of what vibrations alone would carry in the same solid fully disordered, at high temperature, and isn't the crystal's.", "An elastically stable crystal can still have unstable vibrations.", "The remaining notes are on the crystal's structure and ground state.", "The gap in r²SCAN is typically 20 to 30% too narrow, by our tests."], "structure": {"cell": {"a": 16.398, "b": 6.59, "c": 10.183, "beta": 92.24}, "sites": [["Sr", "4e", 0, 0.2194, 0.25], ["In", "8f", 0.1169, 0.2922, 0.6193], ["P", "8f", 0.0785, 0.302, 0.923], ["P", "8f", 0.1774, 0.0325, 0.3572], ["O", "8f", 0.0061, 0.1587, 0.9023], ["O", "8f", 0.0733, 0.4144, 0.0528], ["O", "8f", 0.0877, 0.4369, 0.803], ["O", "8f", 0.1261, 0.1955, 0.4214], ["O", "8f", 0.1405, 0.0055, 0.7186], ["O", "8f", 0.1613, 0.1723, 0.9383], ["O", "8f", 0.2331, 0.4281, 0.6344]], "relaxed_in": "r²SCAN", "starting_structure": "a calculated one from the Open Quantum Materials Database"}, "values": {"bulk_modulus_GPa": 85.0, "shear_modulus_GPa": 41.6, "young_modulus_GPa": 107, "poisson_ratio": 0.29, "elastically_stable": true, "elastic_constants_GPa": {"C11": 184, "C12": 55.4, "C13": 57.6, "C22": 105, "C23": 61.5, "C33": 147, "C44": 54.9, "C55": 31.8, "C66": 43.9, "C15": 3.8, "C25": 7.4, "C35": -2.7, "C46": -6.3}, "density_g_per_cm3": 4.02, "hydrostatic_bulk_modulus_GPa": 82.7, "bulk_modulus_bounds_GPa": [82.7, 87.2], "shear_modulus_bounds_GPa": [39.5, 43.6], "universal_anisotropy_index": 0.56, "bulk_over_shear_modulus": 2.05, "young_moduli_along_x_y_z_GPa": [149, 71.7, 105], "linear_compressibilities_along_x_y_z_per_TPa": [2.56, 6.47, 3.06], "longitudinal_sound_speed_km_per_s": 5.91, "transverse_sound_speed_km_per_s": 3.22, "mean_sound_speed_km_per_s": 3.59, "debye_temperature_K": 453, "minimum_lattice_thermal_conductivity_W_per_m_K": 1.2}, "ground_state": {"method": "r²SCAN", "program": "dft", "energy_above_hull_meV_per_atom": 0, "magnetic_order": "none"}, "run_times": {"this_property": ["r²SCAN relaxation in a fixed cell for the elastic constants, 9 runs (42 atoms, 45 k-points): from 15 s (4 steps) to 86 s (6 steps) on 16 vCPUs, summing to 8.2 min."]}}